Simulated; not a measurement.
{"formula": "BaCuS2", "space_group": "P4/nmm", "property": "optical response and colour of a metal", "method": {"name": "r²SCAN", "program": "dft", "known_error": "In our tests on 21 metals, its reflectance near 633 nm missed the measured one by 4 percentage points in the median, but by 19 to 28 in copper, TiN and AuAl₂, and in an earlier test by 38 in VN."}, "notes": ["The spectrum is that of independent particles, without local fields or spin–orbit coupling. The free electrons' damping isn't calculated, but taken as 0.1 eV. The transitions between bands are smeared by 0.1 eV, and their lifetimes, which would smooth peaks and dips, are left out.", "A reflectance is a flat surface's at normal incidence, and the colour is that of its mirror reflection in daylight. They and ε are means over polarisations. The film is free-standing and has that mean ε, and the sunlight is AM1.5G. The sphere is far smaller than the wavelength, and a value for a range is a mean over photon energy. The dip is the lowest clear local minimum from 390 to 750 nm, and its place is only rough.", "r²SCAN puts the filled d bands of Cu too high, so any transitions from them begin too low, in a true metal by some tenths of an eV.", "The lowest plasmon is taken as the first energy at which ε₁ rises through zero with an ε₂ under 2, or under 5 if that zero is sharp. The strongest peak of energy loss can lie far higher. Over 8 eV ε₁ often grazes zero, so the plasmon can be many eV wide, and another zero could have counted. Its energy hasn't been tested against measurement."], "structure": {"origin_choice": 2, "cell": {"a": 4.474, "c": 9.063}, "sites": [["Ba", "2c", 0.25, 0.25, 0.3047], ["Cu", "2c", 0.25, 0.25, 0.9072], ["S", "2a", 0.75, 0.25, 0], ["S", "2c", 0.25, 0.25, 0.6511]], "relaxed_in": "r²SCAN", "starting_structure": "a calculated one from the Materials Project"}, "values": {"unscreened_plasma_energy_of_free_electrons_eV": 3.36, "least_unscreened_plasma_energy_over_polarisations_eV": 1.37, "polarisation_of_plasmon_and_onset": "across c", "lowest_plasmon_eV": 12.69, "interband_onset_eV": null, "reflectance_percent": {"450 nm": 16, "550 nm": 10, "633 nm": 16, "650 nm": 17}, "permittivity_at_633_nm": {"ε1": 1.9, "ε2": 1.7}, "dip_in_reflectance": {"wavelength_nm": 550, "reflectance_percent": 10}, "interband_ε2": {"0.5 eV": 3.4, "0.75 eV": 2.9, "1 eV": 2.7, "1.25 eV": 2.0, "1.5 eV": 2.5, "2 eV": 1.4, "3 eV": 1.6, "5 eV": 8.4}, "colour_CIELAB": {"L*": 40, "a*": 12, "b*": -9, "C*": 15}, "sunlight_absorbed_by_an_opaque_piece_percent": 70, "daylight_through_a_10_nm_film_percent": 87, "width_of_hyperbolic_range_eV": 0.14, "absorption_of_a_small_sphere_in_water_um2_per_um3": {"400 to 700 nm": 8.5, "700 to 1350 nm": 20}, "mean_interband_ε2_from_800_to_2500_nm": 2.6}, "ground_state": {"method": "r²SCAN", "program": "dft", "energy_above_hull_meV_per_atom": 0, "magnetic_order": "none"}, "notes_on_the_results": {"notes": ["The free electrons' plasma energy is 3.36 eV (4.0 across c and 1.4 along c). The plasmon is given for light polarised across c, where the crystal conducts best. That polarisation's ε₁ first rises through zero at 1.80 eV, but with an ε₂ of 2.9 that is too damped to count as a plasmon. With such a loss a zero counts only if its width is under a fifth of its energy, and this one's width is 1.65 eV. The lowest zero that is sharp, or has little loss, is the plasmon at 12.69 eV.", "Up to 8 eV, the mean ε₂ of the transitions between bands has local peaks of 2.4 at 3.4 eV and 8.4 at 5.0 eV. For light polarised across c, the ε₂ of the transitions between bands is already over 1 at 0.3 eV, the lowest energy that is looked at, so no onset is given. A clear window, in which it stays under 1 just above the plasmon, is looked for only where the plasmon lies under 5 eV.", "At 633 nm, depending on the polarisation, it reflects 17% across c and 13% along c, a contrast of 3 points by the unrounded values.", "Between 0.5 and 5 eV, a small sphere of it in water absorbs with its most prominent peak at 1.26 eV, where its cross-section for each volume is 28 μm² per μm³ and ε is −3.5 + 3.4i for the polarisation that absorbs most. The sphere's plasmon needs ε₁ near −3.5 and a small ε₂.", "From 1.12 eV to 1.26 eV the crystal is hyperbolic: ε₁ is negative for one polarisation and positive for another, and in both larger in size than ε₂. The loss matters least at 1.17 eV, where ε is −5.2 + 3.2i across c and 2.5 + 1.5i along c. Its lower end is set by the positive ε₁, and just beyond it ε is 2.1 + 2.2i along c. Its upper end is set by the negative ε₁, and just beyond it ε is −3.4 + 3.4i across c."]}, "run_times": {"this_property": ["r²SCAN single point with independent-particle optics (8 atoms, 384 k-points, 62 empty bands): 11 min on 4 vCPUs (AMD EPYC)."]}}